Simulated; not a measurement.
{"formula": "ScPt2Sn", "space_group": "Fm-3m", "property": "shifts of the vibrations at Γ with pressure", "method": {"name": "harmonic modes at Γ, from force constants by perturbation theory in r²SCAN, in cells with 2% less and more volume, with the shape and atoms relaxed", "program": "The DFT code, with our own scripts for the modes and their slopes", "known_error": "In our only test on a metal, Sb, the slope was nearly twice the measured one, while in 14 insulators without moments, half of 62 measured slopes, all under 10 cm⁻¹ per GPa, were met within 0.4."}, "notes": ["A Grüneisen parameter is −d ln ν/d ln V, and a slope is that times the frequency over the bulk modulus, both at zero pressure and 0 K.", "Under 50 cm⁻¹ neither a Grüneisen parameter nor a slope counts as a value, since a small error in the forces can change them much.", "In our tests, two codes' Grüneisen parameters differed by up to 0.15 for lines above 170 cm⁻¹, and mostly by up to 0.4 for those from 90 to 150, and none under 90 was compared. For a line near 90 cm⁻¹ that pressure softens fast, they were −5.9 and −4.4.", "In our tests on 20 non-magnetic metals in r²SCAN, 1.5 times the k-points along each axis changed the highest line's Grüneisen parameter by 3% or less in 18, and by 10 and 14% in the other two.", "The k-points can move a metal's low modes far: in our tests a denser mesh raised one by half in one metal, and made a large imaginary one real in another.", "The values leave out spin–orbit coupling.", "The remaining notes are on the crystal's structure and ground state.", "A real form can lie above another if it is made at high pressure or temperature. DFT can also misrank two forms, as r²SCAN puts rutile above anatase, and hcp Co above bcc."], "caution": "Some of these results are doubtful; see the notes after them.", "structure": {"cell": {"a": 6.569}, "sites": [["Sc", "4a", 0, 0, 0], ["Pt", "8c", 0.25, 0.25, 0.25], ["Sn", "4b", 0.5, 0.5, 0.5]], "relaxed_in": "r²SCAN", "starting_structure": "a measured one from the Crystallography Open Database"}, "values": {"highest_mode_slope_cm-1_per_GPa": 3.0, "highest_mode_gruneisen_parameter": 2.27, "least_gruneisen_parameter_of_modes_from_50_cm-1": 2.27, "modes": [{"frequency_cm-1": 29, "symmetry": "T2g", "allowed_in": "Raman", "gruneisen_parameter": null, "slope_cm-1_per_GPa": null, "kinetic_energy_and_motion": "Pt 100%"}, {"frequency_cm-1": 121, "symmetry": "T1u", "allowed_in": "infrared", "gruneisen_parameter": 3.7, "slope_cm-1_per_GPa": 2.8, "kinetic_energy_and_motion": "Sn 66%, Pt 28%"}, {"frequency_cm-1": 210, "symmetry": "T1u", "allowed_in": "infrared", "gruneisen_parameter": 2.27, "slope_cm-1_per_GPa": 3.0, "kinetic_energy_and_motion": "Sc 86%"}], "bulk_modulus_GPa": 159}, "ground_state": {"method": "r²SCAN", "program": "dft", "energy_above_hull_meV_per_atom": 97, "magnetic_order": "none"}, "notes_on_the_results": {"notes": ["If it's really a metal, free electrons largely hide the infrared lines.", "Its harmonic spectrum, by frozen waves, has a mode of 46i cm⁻¹ at X, so the crystal may distort at 0 K, and all of this is for the undistorted structure.", "The remaining notes are on the crystal's structure and ground state.", "Another structure of this formula, one built by analogy with a form of YPt₂Sn, in space group P6_3/mmc, lies 81 meV per atom below the crystal."]}, "run_times": {"this_property": ["r²SCAN relaxation in a fixed cell, 3 runs (4 atoms, 14×14×14 k-mesh, 1 step): 11 to 12 s each on 4 vCPUs (AMD EPYC), summing to 35 s.", "r²SCAN DFPT Γ-point phonons with their ground state, 3 runs (4 atoms, 14×14×14 k-mesh): 92 s to 1.9 min each on 16 vCPUs (AMD EPYC), summing to 5.2 min.", "Together these used 86 vCPU-minutes."]}}